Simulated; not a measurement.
{"formula": "CaThGa3", "space_group": "Cmcm", "property": "plasma frequency and Fermi velocity", "method": {"name": "r²SCAN", "program": "The DFT code and BoltzTraP2 26.3.1", "known_error": "In our tests on 28 metals, its plasma frequencies missed the measured ones by 13% in the median and were mostly too high, most of all in the magnets Fe and FeSn, at 1.7 and 2.6 times the measured."}, "notes": ["BoltzTraP2 interpolated the bands from 390 irreducible k-points. The sums over the Fermi surface are at 300 K, without spin–orbit coupling. The plasma frequency is Drude's, unscreened. All electrons are taken to have one mean free path λ, which isn't calculated. Correlations that make electrons heavier are left out."], "structure": {"cell": {"a": 4.309, "b": 26.084, "c": 4.212}, "sites": [["Ca", "4c", 0, 0.2034, 0.25], ["Th", "4c", 0, 0.9289, 0.25], ["Ga", "4c", 0, 0.3293, 0.25], ["Ga", "4c", 0, 0.5239, 0.25], ["Ga", "4c", 0, 0.6181, 0.25]], "relaxed_in": "r²SCAN", "starting_structure": "a calculated one from the Alexandria database"}, "values": {"plasma_frequency_eV": 2.57, "rms_fermi_velocity_1e5_m_per_s": 3.73, "resistivity_times_mean_free_path_1e-16_ohm_m2": 29.9, "lowest_plasma_frequency_eV": 1.34, "highest_plasma_frequency_eV": 3.18, "resistivity_times_mean_free_path_along_best_axis_1e-16_ohm_m2": 19.7, "resistivity_times_mean_free_path_along_worst_axis_1e-16_ohm_m2": 81.9}, "ground_state": {"method": "r²SCAN", "program": "dft", "energy_above_hull_meV_per_atom": 0, "magnetic_order": "none"}, "notes_on_the_results": {"notes": ["The plasma frequency is 3.18 eV along a, 2.82 along c and 1.34 along b, with a root mean square of 2.57. On their own k-mesh, these sums have 0.43 states per eV and atom at the Fermi level.", "The resistivity times λ is 19.7 × 10⁻¹⁶ Ω m² along a, 26.9 along c and 81.9 along b, with a harmonic mean of 29.9."]}, "run_times": {"this_property": ["r²SCAN single point with band energies, 5 runs (10 atoms, 196 k-points): from 6 s (bands at 75 k-points) to 14 s (bands at 390 k-points) on 16 vCPUs (AMD EPYC), summing to 55 s.", "BoltzTraP2, band interpolation and Boltzmann transport, 3 runs (10 atoms, 6 bands): from 2 s (75 irreducible k-points) to 5 s (390 irreducible k-points) on 4 vCPUs (AMD EPYC), summing to 10 s.", "Together these used 15 vCPU-minutes."]}}